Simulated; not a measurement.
{"formula": "K2PrErSe4", "space_group": "P2/m", "property": "relaxed structure and formation energy", "method": {"name": "r²SCAN+rVV10", "program": "our DFT code"}, "notes": ["A learned potential took the relaxation's first steps, and DFT finished it. No distortion of lower symmetry was looked for, except any that an order of spins or orbitals brings, so the crystal may be unstable against one.", "The hull is built from a list of measured and predicted phases of these elements, in the same method. Most of those were relaxed by a learned potential and then loosely by DFT, which in a few left the potential's cell as it was.", "A label such as K1 counts that element's sites, in the structure's order.", "The formation energy is relative to bcc K, double hcp Pr, hcp Er (taken without spin, though weak 5d moments would lower that metal by about 20 meV per atom in r²SCAN with 4f frozen) and trigonal Se.", "Our list of phases has no other structure of this formula, so none was compared.", "Pr and Er are calculated as trivalent, with their 4f electrons held in the core, so those moments and levels are left out. Their PAW files are pslibrary's, regenerated with an added f projector that was set by agreement with VASP.", "Holding 4f in the core leaves false steps in formation energy from one lanthanide to the next. The energy above the hull mostly cancels these steps. A frozen 4f shell overstates the lanthanides' contraction. In our r²SCAN tests against measured cells, insulators' volumes were typically 2% too large with Pr or Nd and 1 to 2% too small with Dy to Tm, against 0.5% too large with Y, La or Lu.", "The gap in r²SCAN+rVV10 is usually too narrow, but the 4f levels that are left out, above all Pr's and Tb's, can really lie inside a wide gap, and make the real one narrower still."], "values": {"formation_energy_eV_per_atom": -2.029, "energy_above_hull_meV_per_atom": 10, "band_gap_eV": 2.15, "gap_is_direct": true, "least_direct_gap_eV": 2.15, "density_g_per_cm3": 4.95, "volume_Å3_per_atom": 29.45, "magnetic_order_without_4f_moments": "none", "dimensions_of_bonding": 3, "is_polar": false, "nearest_neighbours_Å": {"Er–Se": 2.86, "Pr–Se": 2.97, "K–Se": 3.24}, "neighbours": {"K1": "6 Se (4 at 3.33 and 2 at 3.34 Å) [KSe₆ octahedron, angles 79 to 101°]", "K2": "6 Se at 3.24 Å [KSe₆ octahedron, angles 79 to 101°]", "Pr": "6 Se (4 at 2.97 and 2 at 2.98 Å) [PrSe₆ octahedron, angles 85 to 95°]", "Er": "6 Se (2 at 2.86 and 4 at 2.88 Å) [ErSe₆ octahedron, angles 85 to 95°]", "Se1": "1 Er at 2.86 Å, 2 Pr at 2.97 Å and 3 K (2 at 3.24 and 1 at 3.34 Å)", "Se2": "2 Er at 2.88 Å, 1 Pr at 2.98 Å and 3 K (1 at 3.24 and 2 at 3.33 Å)"}, "lowest_mixture_of_other_formulas": [{"formula": "KErSe2", "space_group": "R-3m", "share_of_atoms": 0.5, "formation_energy_eV_per_atom": -2.05, "structure_is_by_analogy": true}, {"formula": "KPrSe2", "space_group": "R-3m", "share_of_atoms": 0.5, "formation_energy_eV_per_atom": -2.027, "structure_is_by_analogy": true}], "energy_above_that_mixture_meV_per_atom": 10}, "structure": {"cell": {"a": 7.35, "b": 4.238, "c": 7.951, "beta": 107.91}, "sites": [["K", "1a", 0, 0, 0], ["K", "1e", 0.5, 0.5, 0], ["Pr", "1f", 0, 0.5, 0.5], ["Er", "1g", 0.5, 0, 0.5], ["Se", "2m", 0.2494, 0, 0.7133], ["Se", "2n", 0.2748, 0.5, 0.2921]], "relaxed_in": "r²SCAN+rVV10", "before_relaxation": {"source": "a calculated one from the Alexandria database", "space_group": "P2/m", "cell": {"a": 7.421, "b": 4.283, "c": 8.086, "beta": 107.8}, "sites": [["K", "1a", 0, 0, 0], ["K", "1e", 0.5, 0.5, 0], ["Pr", "1f", 0, 0.5, 0.5], ["Er", "1g", 0.5, 0, 0.5], ["Se", "2m", 0.2474, 0, 0.71], ["Se", "2n", 0.2751, 0.5, 0.2948]]}}, "notes_on_the_results": {"notes": ["Through its 6 Se, Pr shares edges with 2 Pr and 4 Er. Through its 6 Se, Er shares edges with 4 Pr and 2 Er. That count leaves out K.", "No moments survive from a start with parallel spins.", "The band gap is direct, at Γ. The conduction bands are as low at the zone-boundary point k = (0.5, 0.5, −0.5), to within 0.01 eV. Here k is in the reciprocal axes of the conventional cell."], "on_the_method": {"known_error": "On compounds with a large volume per atom in our tests, it missed measured formation enthalpies by 0.06 eV per atom and volumes by 1.7% on average. Its competing phases and elements may have used any of our builds. Put on one zero, their energies agreed within 0.13 meV per atom in nine of ten, but about one magnetic run in fifty ended in another state."}}, "run_times": {"relaxation_and_ground_state": ["The learned potential PET-OMat, first guess at the structure, which DFT may not use (8 atoms): 7 s on 4 vCPUs (AMD EPYC).", "Our DFT code, r²SCAN+rVV10 single point, 2 runs (8 atoms): 19 s (36 k-points, spin-polarised) and 37 s (168 k-points) on 4 vCPUs (Intel Xeon).", "Our DFT code, r²SCAN+rVV10 relaxation (8 atoms, 36 k-points, 5 steps): 22 s on 4 vCPUs (Intel Xeon).", "Our DFT code, r²SCAN+rVV10 single point with band energies (8 atoms, 36 k-points, bands at 108 k-points): 11 s on 16 vCPUs (Intel Xeon).", "Our DFT code, r²SCAN+rVV10 single point with band energies (8 atoms, 36 k-points, bands at 20 k-points): 19 s on 4 vCPUs (Intel Xeon).", "Together these used 9.9 vCPU-minutes."]}}